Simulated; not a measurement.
{"series": "Binding of H₂PO₄⁻, to give Cr(III) with n × phosphate, at a net charge of +3 − n", "what_changes": "the number of ligands, n", "about": "These values are gathered from the members' own records, and the series may have further members that aren't given here. A pair of members is compared in the methods that have both. The methods disagree on it if two put it in opposite orders, each by more than any stated margin, and it's otherwise too close to tell if one is within that margin. Signs are counted likewise. A percentage is null where the mean size is within the margin. Agreement between methods doesn't show that they're right.", "quantities": [{"quantity": "log₁₀ K of binding, with 12 outer waters", "methods_and_checks": ["Single points in def2-TZVPD and SMD water, with any CCSD(T) in a local approximation (DLPNO) and near its basis limit, on B3LYP-D4's structures and vibrations of the lowest forms that a learned potential proposed, at 25 °C. Any CCSD(T) has ωB97M-V's outer waters. All methods share their arrangements, which scatter by about 6 kJ/mol a solute, so small differences between members may be chance. Against 553 binding constants that were measured, or follow from measured constants, ωB97M-V's values with 12 outer waters were 2.5 powers of ten off on average (50% of their mean size), with a mean error of +1.8. The other methods' average misses were: PBE0-D3(BJ) 3.3, r²SCAN-D4 2.9, CCSD(T) 2.5 (on 131). Between like-charged cases that differ only in the ion or the ligand, the 2741 changes were off by 67% of their measured mean size, and 92% of the 1754 of a power of ten or more had the right sign. Within one oxidation state, the 2708 changes were off by 67% of their measured mean size, and 92% of the 1736 of a power of ten or more had the right sign. The check of ωB97M-V, whose marks were 2 powers of ten, 50% and 85%, was missed."], "members": [{"member": "n = 1", "note": "[Cr(H₂O)₆]³⁺ + H₂PO₄⁻ ⇌ [Cr(H₂PO₄)(H₂O)₅]²⁺ + H₂O.", "ωB97M-V": 2.5, "PBE0-D3(BJ)": 2.4, "r²SCAN-D4": 1.2}, {"member": "n = 2", "note": "[Cr(H₂PO₄)(H₂O)₅]²⁺ + H₂PO₄⁻ ⇌ [Cr(H₂PO₄)₂(H₂O)₄]⁺ + H₂O.", "ωB97M-V": 2.1, "PBE0-D3(BJ)": 2.5, "r²SCAN-D4": 1.5}], "agreement": {"margin": 0.5, "all methods": {"on_each_member's_sign": {"agree": 2, "disagree": 0}, "on_each_pair's_order": {"agree": 0, "disagree": 0, "too_close_to_tell": 1}}, "PBE0-D3(BJ) against ωB97M-V": {"on_each_member's_sign": {"agree": 2, "disagree": 0}, "on_each_pair's_order": {"agree": 0, "disagree": 0, "too_close_to_tell": 1}, "mean_difference": 0.15, "mean_absolute_difference_as_percent_of_the_mean_size": 10.9, "mean_absolute_difference_in_changes_between_members_as_percent_of_their_mean_size": null}, "r²SCAN-D4 against ωB97M-V": {"on_each_member's_sign": {"agree": 2, "disagree": 0}, "on_each_pair's_order": {"agree": 0, "disagree": 0, "too_close_to_tell": 1}, "mean_difference": -0.95, "mean_absolute_difference_as_percent_of_the_mean_size": 41.3, "mean_absolute_difference_in_changes_between_members_as_percent_of_their_mean_size": null}}}, {"quantity": "log₁₀ K of binding, with no outer waters", "methods_and_checks": ["Single points in def2-TZVPD and SMD water, with any CCSD(T) in a local approximation (DLPNO) and near its basis limit, on B3LYP-D4's structures and vibrations of the lowest forms that a learned potential proposed, at 25 °C. Each species' form was chosen by ωB97M-V, allowing for outer waters, and so needn't be its lowest without them, or in another method. Against 553 binding constants that were measured, or follow from measured constants, ωB97M-V's values with no outer waters were 9.3 powers of ten off on average (185% of their mean size), with a mean error of +9.3. The other methods' average misses were: PBE0-D3(BJ) 10.0, r²SCAN-D4 10.1, LC-ωPBE-D3(BJ) 10.4, CCSD(T) 9.1 (on 188). Between like-charged cases that differ only in the ion or the ligand, the 2741 changes were off by 121% of their measured mean size, and 93% of the 1754 of a power of ten or more had the right sign. Within one oxidation state, the 2708 changes were off by 120% of their measured mean size, and 93% of the 1736 of a power of ten or more had the right sign. The check of ωB97M-V, whose marks were 2 powers of ten, 50% and 85%, was missed."], "members": [{"member": "n = 1", "note": "[Cr(H₂O)₆]³⁺ + H₂PO₄⁻ ⇌ [Cr(H₂PO₄)(H₂O)₅]²⁺ + H₂O.", "ωB97M-V": 11.1, "PBE0-D3(BJ)": 12.0, "r²SCAN-D4": 12.1, "LC-ωPBE-D3(BJ)": 11.4}, {"member": "n = 2", "note": "[Cr(H₂PO₄)(H₂O)₅]²⁺ + H₂PO₄⁻ ⇌ [Cr(H₂PO₄)₂(H₂O)₄]⁺ + H₂O.", "ωB97M-V": 12.2, "PBE0-D3(BJ)": 11.7, "r²SCAN-D4": 12.9, "LC-ωPBE-D3(BJ)": 11.8}], "agreement": {"margin": 0.5, "all methods": {"on_each_member's_sign": {"agree": 2, "disagree": 0}, "on_each_pair's_order": {"agree": 0, "disagree": 0, "too_close_to_tell": 1}}, "PBE0-D3(BJ) against ωB97M-V": {"on_each_member's_sign": {"agree": 2, "disagree": 0}, "on_each_pair's_order": {"agree": 0, "disagree": 0, "too_close_to_tell": 1}, "mean_difference": 0.2, "mean_absolute_difference_as_percent_of_the_mean_size": 6.0, "mean_absolute_difference_in_changes_between_members_as_percent_of_their_mean_size": 127.3}, "r²SCAN-D4 against ωB97M-V": {"on_each_member's_sign": {"agree": 2, "disagree": 0}, "on_each_pair's_order": {"agree": 1, "disagree": 0}, "mean_difference": 0.85, "mean_absolute_difference_as_percent_of_the_mean_size": 7.3, "mean_absolute_difference_in_changes_between_members_as_percent_of_their_mean_size": 27.3}, "LC-ωPBE-D3(BJ) against ωB97M-V": {"on_each_member's_sign": {"agree": 2, "disagree": 0}, "on_each_pair's_order": {"agree": 0, "disagree": 0, "too_close_to_tell": 1}, "mean_difference": -0.05, "mean_absolute_difference_as_percent_of_the_mean_size": 3.0, "mean_absolute_difference_in_changes_between_members_as_percent_of_their_mean_size": 63.6}}}, {"quantity": "the product's shortest bond from the centre to that ligand, in Å", "methods_and_checks": ["B3LYP-D4 in C-PCM water, with no outer waters. Each species' form was chosen by ωB97M-V, allowing for outer waters, and so needn't be its lowest without them, or in another method."], "members": [{"member": "n = 1", "note": "In [Cr(H₂PO₄)(H₂O)₅]²⁺.", "B3LYP-D4": 1.921}, {"member": "n = 2", "note": "In [Cr(H₂PO₄)₂(H₂O)₄]⁺.", "B3LYP-D4": 1.934}]}]}